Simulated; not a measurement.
{"formula": "RbSn", "space_group": "I4_1/acd", "property": "orbital make-up of the electronic states", "method": {"name": "r²SCAN, with Löwdin's projections of the states", "program": "our DFT code", "known_error": "In our tests on 61 crystals, our DFT code and VASP agreed within 0.05 eV on a centre and 1 point on a share nine times in ten, but another choice of orbitals often changes a share by 10 to 60% of itself, and typically moves a centre by 0.1 eV, or by 0.3 for an early metal's d and 0.7 for a metal's p."}, "notes": ["Our DFT code projects the states on free atoms' orbitals, made orthogonal by Löwdin's method, and our own script averages over energy, so counts and shares are approximate.", "A shell's centre is the mean energy of the middle 80% of its filled states, over all its element's atoms, and its marks are the means around their 10% and 90% points. Its count includes its share of the bonds, so a formally empty shell has one too.", "Energies are from the valence-band top, and states are counted down to −17 eV. A shell may have gaps between its marks, so its centre is a mean and needn't be a level. Weight in a distant band can pull a mark far out, and the centre too.", "The shares of the highest filled and the lowest empty state are means over any states that are degenerate with them. Those within 0.3 eV can differ, since a flatter band nearby can outweigh that state.", "These states are calculated without spin–orbit coupling, which would split Rb 4p and Sn 5p.", "The remaining notes are on the crystal's structure and ground state.", "The gap in r²SCAN is typically 20 to 30% too narrow, by our tests."], "caution": "Some of these results are doubtful; see the notes after them.", "values": {"filled_shells": {"Rb 4p": {"electrons_per_atom": 6.0, "centre_eV": -12.47, "lower_mark_eV": -12.7, "upper_mark_eV": -12.3}, "Sn 5s": {"electrons_per_atom": 1.6, "centre_eV": -6.17, "lower_mark_eV": -9.2, "upper_mark_eV": -3.4}, "Sn 5p": {"electrons_per_atom": 3.0, "centre_eV": -1.32, "lower_mark_eV": -5.7, "upper_mark_eV": -0.4}}, "shares_within_0.3_eV_of_the_valence_band_top_percent": {"Sn 5p": 93, "Sn 5s": 2, "the rest": 5}, "shares_within_0.3_eV_of_the_conduction_band_bottom_percent": {"Sn 5p": 43, "Sn 5s": 10, "the rest": 47}, "shares_of_the_highest_filled_state_percent": {"Sn 5p": 96, "Sn 5s": 1, "the rest": 3}, "shares_of_the_lowest_empty_state_percent": {"Sn 5p": 37, "Sn 5s": 8, "the rest": 55}}, "structure": {"origin_choice": 2, "cell": {"a": 11.83, "c": 19.377}, "sites": [["Rb", "16e", 0.14, 0, 0.25], ["Rb", "16f", 0.1214, 0.3714, 0.125], ["Sn", "32g", 0.064, 0.1423, 0.4289]], "relaxed_in": "r²SCAN", "starting_structure": "a measured one from the Crystallography Open Database"}, "ground_state": {"method": "r²SCAN", "program": "our DFT code", "energy_above_hull_meV_per_atom": 0, "magnetic_order": "none"}, "notes_on_the_results": {"notes": ["The highest energy at which Rb 4p holds most of the states is −12.27 eV, and the next band begins 2.95 eV above that.", "The rest of the states lies in shells that aren't named, such as most elements' outer s, or in no orbital, as between the atoms. At the conduction-band bottom it is so large that the named shells are a poor description. Most metals' empty p shells aren't projected on, so their neighbours' counts and shares take in part of that weight."]}, "run_times": {"this_property": ["Our DFT code, r²SCAN single point with density of states (32 atoms, 3×3×3 k-mesh, 6×6×6 k-mesh for the density of states): 2.3 min on 16 vCPUs (AMD EPYC)."]}}